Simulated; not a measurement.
{"film": "amorphous In₂O₃", "defect": "one H in an oxygen vacancy", "method": "Plane-wave PAW DFT in VASP 6.6.1, with the potentials In_d, Ga_d_GW, Zn, O and H, at 450 eV, in a periodic amorphous cell of about 72 metal atoms, made self-consistent at the one k-point (¼, ¼, ¼). Each run begins with a rough one in PBEsol, which in a charged cell gives a BRMIX warning, as it starts from neutral atoms. Every run is a single point at a structure that r²SCAN relaxed in our DFT code, in a cell that a learned potential had quenched. A defect's structure is a minimum from a search about one site. It needn't be the lowest there, nor its charge the stable one. The cell has one defect for about 100 O, and a uniform background cancels any charge. Its O are matched to the perfect film's by the least movement, which also names any vacant site, and a distance from the defect is from the nearest of that site and its H. r²SCAN and LAK are meta-GGAs, and HSE06 is a screened hybrid. A shift is a core electron's binding energy, as XPS sees it, less its element's mean in the perfect cell. An initial-state shift has no hole, and is that of the depth of r²SCAN's 1s level, for the metals too. A shift with the hole comes from the cost in total energy of taking an electron from one atom's O 1s, In 3d, Ga 2p or Zn 2p shell and out of the cell, while the valence electrons relax, without spin, and the atoms and the other core electrons are held. That cost less the 1s level's depth is set against its mean over eight O, or two atoms of that metal, drawn at random from the perfect cell, and the difference is added to the initial-state shift. A defect's cell is aligned with the perfect one on the levels of the half of the atoms that lie furthest from the defect. The atoms described are any hydroxyl's O, the nearest metal to any H on metal and, where electrons are trapped, the nearby metal or pair of metals whose spheres gain most s electrons in r²SCAN. Beside an H, those must also match the metals that hold the electrons in our DFT code. If that leaves no O or no metal, the most changed one is added, which is that within 4 Å whose 1s level the defect moves most, up or down. In, Ga and Zn count as bonded to O within 2.65, 2.35 and 2.5 Å, and to H within 2.45, 2.2 and 2.25, and H to O within 1.3.", "film's_making": "The film is modelled by 7 cubic, periodic and stoichiometric cells of 180 atoms, with no surface and no hydrogen of their own. A learned potential cooled each from a melt, at 30 K/ps from 1,900 to 700 K, at no pressure. Most compositions were cooled more slowly, but those like this one then tend to crystallise. 5 more of this film's cells were dropped for beginning to crystallise. r²SCAN relaxed the cells to zero pressure, though a cube keeps a shear stress of about 1 GPa, and aged them: it put a vacancy (neutral, and +2) or a proton at each O, or a hydride beside each metal atom, relaxed, undid that and relaxed again, and kept any form that was over 0.04 eV lower with no O–O or metal–metal bond. A wider search can still find lower ones. A sputtered or ALD film isn't made so, and its structure may differ.", "known_errors": "An initial-state shift can have the wrong sign beside a defect: in our first 450 or so defects, r²SCAN's hole added 0.4 to 1.0 eV at a hydroxyl, and took 0.3 to 1.0 eV from a metal with trapped electrons, 0.2 ± 0.1 from a hydride's metal and 0.1 ± 0.2 from an O beside a vacancy. Beside a charged defect that was alone, with no free carriers, the shifts would be roughly 0.2 eV higher for each positive charge and lower for each negative one, which can be 100% of them, and that isn't added. The few drawn atoms leave the zero of the shifts with a hole unsure by about 0.04 eV, or 8% of a shift of 0.5 eV. In five defects' cells, a cutoff of 600 eV or four k-points moved r²SCAN's shifts by at most 0.01 eV, or 2% of their mean size. Between gases, such shifts were within about 5% of those of PySCF with all electrons, though each metal had only two or three gases. No larger cell was tried, and no second code has repeated a film.", "lab_check": "Against hydroxyls' measured O 1s shifts in eight crystalline hydroxides and oxyhydroxides, r²SCAN's were 14% (0.16 eV) off on average, mostly too small, which passes our bar of 25%. LAK's and HSE06's were 12% off. In amorphous InGaZnO₄, ZnGa₂O₄ and ZnAl₂O₄, seven separations of O 1s from a metal's line, less the same in that metal's own oxide, were 92% (0.23 eV) off in r²SCAN, which misses that bar, though the sources themselves scatter by 0.1 to 0.3 eV. The shifts of metal–metal bonds in GaSe and InSe had the right sign and were 33% too small, but are too few for a test. No shift at a vacancy or a hydride was checked.", "series": "XPS shifts: single H atoms in oxygen vacancies in amorphous In₂O₃", "cell": {"name": "cell 7, site 129", "atoms_with_no_defect": "In72 O108", "side_Å": 13.59, "film's_density_g/cm³": 6.77}, "charge": "+1", "hydrogen_is": "H on metal", "metals_about_the_vacant_site_in_the_perfect_film": "In4", "atoms_within_4_Å_of_the_defect_or_described_below,_by_their_numbers_in_this_cell,_xyz_in_Å": "the vacant site: 0.32 -0.12 -0.02; H 179: 0.00 0.00 0.00; In 11: -1.21 -0.55 1.37; In 55: -0.67 -0.66 -1.85; In 31: 2.03 1.25 -0.88; In 13: 1.56 -2.26 0.15; O 116: 0.91 0.48 -2.45; O 145: 0.47 -1.92 1.88; O 175: -2.23 -1.41 -0.54; O 76: 2.94 -0.79 -0.48; O 139: 0.40 -2.48 -1.55; O 150: -0.83 1.36 2.33; O 169: 2.43 1.32 1.19; O 161: -2.06 1.06 -1.98; O 75: 0.78 3.03 -0.71; In 24: -1.19 2.88 -1.28; O 144: -3.16 0.42 1.24; In 2: 1.22 1.99 2.68; In 1: -3.70 0.22 -0.80; In 60: 4.06 -0.06 1.23; O 104: -1.92 -1.29 3.24", "atoms": [{"line": "O 1s of atom 116", "is": "the most changed O within 4 Å", "neighbours_(and_how_many_O_each_metal_has)": "In at 2.04 Å (5 O), In at 2.06 Å (6 O), In at 2.07 Å (5 O)", "from_the_defect_Å": 2.57, "in_the_perfect_film": "In at 2.01 Å (6 O), In at 2.05 Å (6 O), In at 2.11 Å (6 O)", "moved_from_there_Å": 0.13, "initial-state_shift_in_r²SCAN_eV": -0.06, "of_which_the_change_from_the_perfect_film_eV": 0.45, "shift_with_the_hole_eV": {"r²SCAN": 0.04, "LAK": 0.03, "HSE06": 0.03}}, {"line": "In 3d of atom 11", "is": "the nearest metal to an H on metal", "neighbours": "O at 2.13, 2.17, 2.19, 2.22 and 2.33 Å; H at 1.91 Å; nearest metal In at 3.25 Å", "from_the_defect_Å": 1.91, "in_the_perfect_film": "O at 2.09, 2.13, 2.19, 2.20, 2.28 and 2.37 Å; nearest metal In at 3.26 Å", "moved_from_there_Å": 0.06, "initial-state_shift_in_r²SCAN_eV": 0.5, "of_which_the_change_from_the_perfect_film_eV": 0.31, "shift_with_the_hole_eV": {"r²SCAN": 0.3, "LAK": 0.34, "HSE06": 0.27}}], "other_atoms_within_4_Å": {"columns": "the atom (and its neighbours), its distance from the defect in Å, its initial-state shift in r²SCAN, and the change in that from the perfect film, in eV", "rows": ["In 55 (5 O and 1 H, was 6 O) 2.08 0.03 0.34", "In 31 (5 O, was 6 O) 2.36 -0.30 0.41", "In 13 (5 O) 2.48 0.60 0.34", "O 145 (In4) 2.62 0.91 0.32", "O 175 (In4) 2.69 0.49 0.12", "O 76 (In4) 2.75 0.12 0.26", "O 139 (In3) 2.81 0.06 0.18", "O 150 (In4) 2.83 -0.13 0.09", "O 169 (In3) 2.83 -0.21 0.21", "O 161 (In4) 3.04 0.71 0.08", "O 75 (In3) 3.21 0.29 0.07", "In 24 (4 O) 3.37 0.39 0.05", "O 144 (In4) 3.43 0.03 0.01", "In 2 (5 O) 3.55 -0.06 0.00", "In 1 (6 O) 3.79 0.09 0.02", "In 60 (6 O) 3.95 -0.61 0.11", "O 104 (In4) 3.98 0.07 0.02"]}, "initial-state_shifts_in_r²SCAN_of_the_cell's_107_O": {"mean_change_from_the_perfect_film_of_the_11_within_4_Å_eV": 0.17, "greatest_eV": {"here": 0.91, "at_the_same_sites_in_the_perfect_film": 0.82}, "number_over_+0.8_eV": {"here": 2, "at_the_same_sites_in_the_perfect_film": 1}}, "rough_addition_to_the_shifts_beside_the_defect_if_it_were_alone,_with_no_background_or_free_carriers,_as_a_point_charge_in_the_film's_calculated_static_permittivity_eV": 0.15, "mean_seconds_for_one_hole_on_16_vCPUs,_with_the_last_two_starting_from_r²SCAN's_orbitals": {"the start in PBEsol": 257, "r²SCAN": 418, "LAK": 736, "HSE06": 2184}, "run_times": ["r²SCAN ground state, with core levels and field gradients, in VASP, 2 runs (180 atoms): 506 to 649 s each on 16 vCPUs (Intel Xeon).", "single points with a core hole in r²SCAN, then LAK, then HSE06, in VASP, 2 runs (180 atoms): 3,340 to 3,852 s each on 16 vCPUs (Intel Xeon).", "LAK ground state, with core levels and field gradients, in VASP (180 atoms): 956 s on 16 vCPUs (Intel Xeon).", "HSE06 ground state, with core levels and field gradients, in VASP (180 atoms): 3,780 s on 16 vCPUs (AMD EPYC)."]}